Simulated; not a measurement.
{"formula": "C6H7Br2N", "space_group": "P2_1/c", "property": "electric field gradients and quadrupole couplings", "method": {"name": "r²SCAN+rVV10", "program": "dft", "known_error": "In our tests on 74 crystals, 83 quadrupole couplings of various elements lay typically 10% from the measured ones, and within 25% four times in five, though small ones can be far off."}, "notes": ["The gradients are for atoms at rest. Vzz is the tensor's principal value of largest size. A coupling is the size of eQVzz/h, for the isotope's tabulated quadrupole moment Q (Stone, IAEA, INDC(NDS)-0833, 2021). A site's number counts its element's sites in the structure's order.", "Our tests had no ²H, and no ¹⁴N in a molecule. Where water or a CH₃, NH₃ or NH₄ group turns, a measured coupling is an average, and can be far smaller.", "The remaining notes are on the crystal's structure and ground state.", "In a crystal of molecules, the gap in r²SCAN+rVV10 was typically 35 to 45% narrower than by G₀W₀ in our tests."], "caution": "Some of these results are doubtful; see the notes after them.", "values": {"sites": {"C1": {"Vzz_1e21_V_per_m2": 4.42, "asymmetry": 0.38}, "C2": {"Vzz_1e21_V_per_m2": 4.38, "asymmetry": 0.16}, "C3": {"Vzz_1e21_V_per_m2": 2.72, "asymmetry": 0.25}, "C4": {"Vzz_1e21_V_per_m2": 3.35, "asymmetry": 0.23}, "C5": {"Vzz_1e21_V_per_m2": -3.39, "asymmetry": 0.79}, "C6": {"Vzz_1e21_V_per_m2": -3.6, "asymmetry": 0.83}, "H1": {"Vzz_1e21_V_per_m2": 2.68, "asymmetry": 0.06, "isotope": "2H", "quadrupole_coupling_size_MHz": 0.185, "highest_NQR_line_MHz": 0.142}, "H2": {"Vzz_1e21_V_per_m2": 2.66, "asymmetry": 0.03, "isotope": "2H", "quadrupole_coupling_size_MHz": 0.184, "highest_NQR_line_MHz": 0.14}, "H3": {"Vzz_1e21_V_per_m2": 2.7, "asymmetry": 0.04, "isotope": "2H", "quadrupole_coupling_size_MHz": 0.186, "highest_NQR_line_MHz": 0.142}, "H4": {"Vzz_1e21_V_per_m2": 2.82, "asymmetry": 0.06, "isotope": "2H", "quadrupole_coupling_size_MHz": 0.195, "highest_NQR_line_MHz": 0.149}, "H5": {"Vzz_1e21_V_per_m2": 2.66, "asymmetry": 0.09, "isotope": "2H", "quadrupole_coupling_size_MHz": 0.184, "highest_NQR_line_MHz": 0.142}, "H6": {"Vzz_1e21_V_per_m2": 2.25, "asymmetry": 0.16, "isotope": "2H", "quadrupole_coupling_size_MHz": 0.156, "highest_NQR_line_MHz": 0.123}, "H7": {"Vzz_1e21_V_per_m2": 2.75, "asymmetry": 0.08, "isotope": "2H", "quadrupole_coupling_size_MHz": 0.19, "highest_NQR_line_MHz": 0.146}, "N": {"Vzz_1e21_V_per_m2": 1.97, "asymmetry": 0.49, "isotope": "14N", "quadrupole_coupling_size_MHz": 0.975, "highest_NQR_line_MHz": 0.85}, "Br1": {"Vzz_1e21_V_per_m2": 74.9, "asymmetry": 0.01, "Vzz_axis": "towards a neighbouring C", "isotope": "79Br", "quadrupole_coupling_size_MHz": 559, "highest_NQR_line_MHz": 279}, "Br2": {"Vzz_1e21_V_per_m2": 5.84, "asymmetry": 0.49, "Vzz_axis": "towards a neighbouring H", "isotope": "79Br", "quadrupole_coupling_size_MHz": 43.6, "highest_NQR_line_MHz": 22.6}}}, "structure": {"cell": {"a": 7.825, "b": 13.206, "c": 7.578, "beta": 103.05}, "sites": [["C", "4e", 0.0112, 0.1372, 0.2764], ["C", "4e", 0.1176, 0.6908, 0.8159], ["C", "4e", 0.1306, 0.7035, 0.3249], ["C", "4e", 0.2519, 0.631, 0.9133], ["C", "4e", 0.28, 0.6616, 0.4339], ["C", "4e", 0.3977, 0.6767, 0.0206], ["H", "4e", 0.0006, 0.6561, 0.734], ["H", "4e", 0.0376, 0.5634, 0.1937], ["H", "4e", 0.0896, 0.1723, 0.3977], ["H", "4e", 0.246, 0.5492, 0.909], ["H", "4e", 0.3033, 0.5807, 0.4484], ["H", "4e", 0.5139, 0.6854, 0.6116], ["H", "4e", 0.5067, 0.6354, 0.102], ["N", "4e", 0.4066, 0.722, 0.527], ["Br", "4e", 0.1786, 0.1084, 0.1206], ["Br", "4e", 0.3221, 0.0788, 0.7177]], "relaxed_in": "r²SCAN+rVV10", "starting_structure": "a measured one from the Crystallography Open Database"}, "ground_state": {"method": "r²SCAN+rVV10", "program": "dft", "energy_above_hull_meV_per_atom": 179, "magnetic_order": "none"}, "notes_on_the_results": {"notes": ["By Löwdin's projections, Br1's p orbital along the axis of Vzz holds 1.21 electrons, and the two across it 1.96 each on average; Br2's p orbital along the axis of Vzz holds 1.84 electrons, and the two across it 1.93 each on average. These counts move charge from anions to cations, so they compare only between sites with like neighbours, and to about 0.03 electron. In our tests such counts followed large changes of a gradient, but not always those of about 10%.", "Where the asymmetry is near 1, Vzz's sign and axis say little."]}, "run_times": {"this_property": ["r²SCAN+rVV10 single point with electric field gradients (64 atoms, 63 k-points): 28 s on 16 vCPUs (Intel Xeon).", "r²SCAN+rVV10 single point (64 atoms, 63 k-points): 23 s on 16 vCPUs (AMD EPYC).", "Together these used 14 vCPU-minutes."]}}